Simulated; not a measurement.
{"formula": "C16H13ClO2S", "space_group": "P-1", "property": "electric field gradients and quadrupole couplings", "method": {"name": "r²SCAN+rVV10", "program": "dft", "known_error": "In our tests on 74 crystals, 83 quadrupole couplings of various elements lay typically 10% from the measured ones, and within 25% four times in five, though small ones can be far off."}, "notes": ["The gradients are for atoms at rest. Vzz is the tensor's principal value of largest size. A coupling is the size of eQVzz/h, for the isotope's tabulated quadrupole moment Q (Stone, IAEA, INDC(NDS)-0833, 2021). A site's number counts its element's sites in the structure's order.", "Our tests had no ²H. Where water or a CH₃, NH₃ or NH₄ group turns, a measured coupling is an average, and can be far smaller.", "The remaining notes are on the crystal's structure and ground state.", "In a crystal of molecules, the gap in r²SCAN+rVV10 was typically 35 to 45% narrower than by G₀W₀ in our tests."], "caution": "Some of these results are doubtful; see the notes after them.", "structure": {"cell": {"a": 8.394, "b": 7.443, "c": 10.994, "alpha": 90, "beta": 96.54, "gamma": 109.34}, "sites": [["C", "2i", -0.0142, 0.245, 0.4682], ["C", "2i", 0.0031, 0.2308, 0.2455], ["C", "2i", 0.0694, 0.8421, 0.8712], ["C", "2i", 0.0867, 0.8325, 0.6537], ["C", "2i", 0.0817, 0.7493, 0.4241], ["C", "2i", 0.0581, 0.3408, 0.6684], ["C", "2i", 0.0757, 0.3859, 0.7936], ["C", "2i", 0.2325, 0.9773, 0.8923], ["C", "2i", 0.248, 0.9718, 0.6743], ["C", "2i", 0.2031, 0.3881, 0.6072], ["C", "2i", 0.2395, 0.4768, 0.8498], ["C", "2i", 0.3101, 0.0487, 1.0197], ["C", "2i", 0.3203, 0.0416, 0.7919], ["C", "2i", 0.3195, 0.0395, 0.3364], ["C", "2i", 0.3662, 0.4789, 0.663], ["C", "2i", 0.3831, 0.5239, 0.7875], ["H", "2i", 0.0332, 0.644, 0.1562], ["H", "2i", -0.0005, 0.2113, 0.0514], ["H", "2i", 0.1266, 0.3418, 0.2593], ["H", "2i", 0.2388, 0.128, 0.0599], ["H", "2i", 0.2201, 1.0181, 0.2597], ["H", "2i", 0.3171, 0.0296, 0.5978], ["H", "2i", 0.3056, 0.1362, 0.4057], ["H", "2i", 0.4415, 0.1421, 1.0218], ["H", "2i", 0.3077, 0.9294, 0.0784], ["H", "2i", 0.4453, 0.1497, 0.8048], ["H", "2i", 0.4457, 0.0936, 0.3066], ["H", "2i", 0.4922, 0.4082, 0.1628], ["H", "2i", 0.5232, 0.4914, 0.3855], ["O", "2i", 0.1598, 0.3288, 0.4867], ["O", "2i", 0.3088, 0.6839, 0.301], ["S", "2i", 0.2987, 0.8122, 0.4026], ["Cl", "2i", 0.268, 0.5378, 1.006]], "relaxed_in": "r²SCAN+rVV10", "starting_structure": "a measured one from the Crystallography Open Database"}, "values": {"sites": {"C1": {"Vzz_1e21_V_per_m2": -3.43, "asymmetry": 0.61}, "C2": {"Vzz_1e21_V_per_m2": 3.05, "asymmetry": 0.23}, "C3": {"Vzz_1e21_V_per_m2": 2.72, "asymmetry": 0.16}, "C4": {"Vzz_1e21_V_per_m2": 1.85, "asymmetry": 0.89}, "C5": {"Vzz_1e21_V_per_m2": 1.08, "asymmetry": 0.47}, "C6": {"Vzz_1e21_V_per_m2": 1.89, "asymmetry": 0.61}, "C7": {"Vzz_1e21_V_per_m2": 2.1, "asymmetry": 0.31}, "C8": {"Vzz_1e21_V_per_m2": 3.32, "asymmetry": 0.25}, "C9": {"Vzz_1e21_V_per_m2": 2.72, "asymmetry": 0.32}, "C10": {"Vzz_1e21_V_per_m2": -3.44, "asymmetry": 0.72}, "C11": {"Vzz_1e21_V_per_m2": -3.35, "asymmetry": 0.91}, "C12": {"Vzz_1e21_V_per_m2": 0.64, "asymmetry": 0.65}, "C13": {"Vzz_1e21_V_per_m2": 2.92, "asymmetry": 0.01}, "C14": {"Vzz_1e21_V_per_m2": 2.08, "asymmetry": 0.11}, "C15": {"Vzz_1e21_V_per_m2": 2.23, "asymmetry": 0.17}, "C16": {"Vzz_1e21_V_per_m2": 2.26, "asymmetry": 0.29}, "H1": {"Vzz_1e21_V_per_m2": 2.88, "asymmetry": 0.06, "isotope": "2H", "quadrupole_coupling_size_MHz": 0.199, "highest_NQR_line_MHz": 0.152}, "H2": {"Vzz_1e21_V_per_m2": 2.86, "asymmetry": 0.06, "isotope": "2H", "quadrupole_coupling_size_MHz": 0.198, "highest_NQR_line_MHz": 0.152}, "H3": {"Vzz_1e21_V_per_m2": 2.77, "asymmetry": 0.06, "isotope": "2H", "quadrupole_coupling_size_MHz": 0.191, "highest_NQR_line_MHz": 0.147}, "H4": {"Vzz_1e21_V_per_m2": 2.79, "asymmetry": 0.03, "isotope": "2H", "quadrupole_coupling_size_MHz": 0.193, "highest_NQR_line_MHz": 0.146}, "H5": {"Vzz_1e21_V_per_m2": 2.79, "asymmetry": 0.03, "isotope": "2H", "quadrupole_coupling_size_MHz": 0.193, "highest_NQR_line_MHz": 0.146}, "H6": {"Vzz_1e21_V_per_m2": 2.92, "asymmetry": 0.08, "isotope": "2H", "quadrupole_coupling_size_MHz": 0.202, "highest_NQR_line_MHz": 0.155}, "H7": {"Vzz_1e21_V_per_m2": 2.78, "asymmetry": 0.04, "isotope": "2H", "quadrupole_coupling_size_MHz": 0.192, "highest_NQR_line_MHz": 0.146}, "H8": {"Vzz_1e21_V_per_m2": 2.79, "asymmetry": 0.04, "isotope": "2H", "quadrupole_coupling_size_MHz": 0.193, "highest_NQR_line_MHz": 0.146}, "H9": {"Vzz_1e21_V_per_m2": 2.75, "asymmetry": 0.02, "isotope": "2H", "quadrupole_coupling_size_MHz": 0.19, "highest_NQR_line_MHz": 0.144}, "H10": {"Vzz_1e21_V_per_m2": 2.78, "asymmetry": 0.06, "isotope": "2H", "quadrupole_coupling_size_MHz": 0.192, "highest_NQR_line_MHz": 0.147}, "H11": {"Vzz_1e21_V_per_m2": 2.75, "asymmetry": 0.04, "isotope": "2H", "quadrupole_coupling_size_MHz": 0.19, "highest_NQR_line_MHz": 0.144}, "H12": {"Vzz_1e21_V_per_m2": 2.9, "asymmetry": 0.08, "isotope": "2H", "quadrupole_coupling_size_MHz": 0.2, "highest_NQR_line_MHz": 0.154}, "H13": {"Vzz_1e21_V_per_m2": 2.9, "asymmetry": 0.07, "isotope": "2H", "quadrupole_coupling_size_MHz": 0.201, "highest_NQR_line_MHz": 0.154}, "O1": {"Vzz_1e21_V_per_m2": 14.5, "asymmetry": 0.36, "isotope": "17O", "quadrupole_coupling_size_MHz": 8.98, "highest_NQR_line_MHz": 2.63}, "O2": {"Vzz_1e21_V_per_m2": 16.5, "asymmetry": 0.28, "isotope": "17O", "quadrupole_coupling_size_MHz": 10.2, "highest_NQR_line_MHz": 3.02}, "S": {"Vzz_1e21_V_per_m2": -19.4, "asymmetry": 0.21, "isotope": "33S", "quadrupole_coupling_size_MHz": 32.5, "highest_NQR_line_MHz": 16.4}, "Cl": {"Vzz_1e21_V_per_m2": 34.7, "asymmetry": 0.1, "Vzz_axis": "towards a neighbouring C", "isotope": "35Cl", "quadrupole_coupling_size_MHz": 68.6, "highest_NQR_line_MHz": 34.3}}}, "ground_state": {"method": "r²SCAN+rVV10", "program": "dft", "energy_above_hull_meV_per_atom": 219, "magnetic_order": "none"}, "notes_on_the_results": {"notes": ["By Löwdin's projections, Cl's p orbital along the axis of Vzz holds 1.28 electrons, and the two across it 1.93 each on average. These counts move charge from anions to cations, so they compare only between sites with like neighbours, and to about 0.03 electron. In our tests such counts followed large changes of a gradient, but not always those of about 10%.", "Where the asymmetry is near 1, Vzz's sign and axis say little.", "The remaining notes are on the crystal's structure and ground state.", "The crystal's relaxation moved far from the starting structure.", "Its volume ends 6% smaller and its cell's b ends 8% shorter than in the measured structure from which it began. The calculation leaves out thermal and zero-point expansion."]}, "run_times": {"this_property": ["r²SCAN+rVV10 single point with electric field gradients (66 atoms, 60 k-points): 17 s on 16 vCPUs (AMD EPYC).", "r²SCAN+rVV10 single point (66 atoms, 60 k-points): 24 s on 16 vCPUs (AMD EPYC).", "Together these used 11 vCPU-minutes."]}}